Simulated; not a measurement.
{"formula": "TiSi2", "space_group": "Fddd", "property": "the elastic constants, and the bulk, shear and Young's moduli, in a hybrid", "method": {"name": "small strains in a hybrid, starting from the crystal as relaxed in PBE0", "program": "dft", "run_in": "PBE0", "as_run": ["There are no elastic constants in PBE0. No k-mesh that a hybrid can take was found to suit all the strained cells."], "in_general": "The crystal is strained slightly along each independent direction, in the hybrid that relaxed it and its own magnetic order. Each cell's atoms are relaxed on a coarse k-mesh, and r²SCAN's change of stress on a fine one corrects for that, except in a magnetic or correlated insulator, or where a strain nearly closes r²SCAN's gap. The moduli are Hill's means at 0 K. The DFT code relaxes the crystal and each strained cell's atoms, and gives the stresses. Our own scripts combine them and fit the constants."}, "structure": {"origin_choice": 2, "cell": {"a": 4.769, "b": 8.212, "c": 8.464}, "sites": [["Ti", "8a", 0.125, 0.125, 0.125], ["Si", "16f", 0.125, 0.4609, 0.125]], "relaxed_in": "PBE0", "starting_structure": "a measured one from the Crystallography Open Database"}, "values": {"bulk_modulus_in_GPa": null, "shear_modulus_in_GPa": null, "Young's_modulus_in_GPa": null}, "notes_on_the_results": {"notes": ["There are no elastic constants in PBE0. No k-mesh that a hybrid can take was found to suit all the strained cells."]}, "run_times": {"this_calculation": ["r²SCAN relaxation in a fixed cell for the elastic constants, 7 runs (6 atoms, 14×14×14 k-mesh): from 25 s (5 steps) to 2.1 min (4 steps) on 16 vCPUs, summing to 5.9 min."]}}